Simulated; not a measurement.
{"formula": "Ag3AsSe4", "space_group": "I-42m", "property": "barrier to an atom's migration", "of": {"atom": "Ag", "mechanism": "interstitial", "path": "the easiest"}, "method": {"name": "a search for hops in the learned potential PET-MAD, which gave no path to be calculated in r²SCAN+rVV10", "program": "UPET 0.3.1 and ASE 3.30", "known_error": "For self-interstitials in our tests, plain r²SCAN was within 0.06 eV of the measured barrier in four pure metals, and 0.8 eV above it in platinum."}, "notes": ["Within one search, any second potential only recalculates the energies, with no atom moved, and its figures aren't given here.", "The remaining notes are on the crystal's structure and ground state.", "r²SCAN+rVV10 puts Cu's and Ag's filled d levels too high, so such a compound's gap is typically 0.6 to 1.1 eV too narrow, and can close."], "structure": {"cell": {"a": 5.969, "c": 11.518}, "sites": [["Ag", "2a", 0, 0, 0], ["Ag", "4d", 0, 0.5, 0.25], ["As", "2b", 0, 0, 0.5], ["Se", "8i", 0.2289, 0.2289, 0.3814]], "relaxed_in": "r²SCAN+rVV10", "starting_structure": "a guess, made by putting other elements into another crystal's structure, and relaxing or resizing it with learned potentials"}, "values": {"barrier_eV": null}, "ground_state": {"method": "r²SCAN+rVV10", "program": "dft", "energy_above_hull_meV_per_atom": 58, "magnetic_order": "none"}, "notes_on_the_results": {"notes": ["No barrier is given, since the perfect crystal is unstable in the learned potential PET-MAD: relaxed from small random shifts, its atoms end up to 0.7 Å from their sites, and its energy falls by 8 meV per atom, which is too far for the search to follow hops between those sites. That rests on structures that the potential relaxed and DFT didn't.", "The remaining notes are on the crystal's structure and ground state.", "Another structure of this formula, one built by analogy with a form of Ag₃PSe₄, in space group Pmn2_1, lies 19 meV per atom below the crystal."]}, "run_times": {"this_property": ["The learned potential PET-MAD, relaxations and nudged elastic bands for an interstitial's hops, unfinished (65 atoms): 27 s on 16 vCPUs (AMD EPYC)."]}}